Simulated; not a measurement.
{"material": "amorphous SiO₂/largely crystalline HfO₂ with an oxide layer of 50% Gd and 50% Yb", "family": "dipole layers between amorphous silica and largely crystalline hafnia", "design": {"dopant": "Gd", "codopant": "Yb", "share": 50}, "added_cations_1e14_per_cm2": {"Gd": 3.63, "Yb": 3.63}, "method": "Learned potentials made this structure. NEP89 quenched the two films, and PET-MAD relaxed them, and then, with every mass set to 25 u, melted the middle of the stack at 5000 K, held it at 3200 K for 4.5 ps, cooled it to 1400 K in 9 ps and then to 100 K, and relaxed it. r²SCAN in VASP at 420 eV (PAW, Γ point, dipole correction) then relaxed it for up to 12 steps, towards 0.12 eV/Å. Atoms tagged 0 stayed where the potentials put them, and those tagged 2 moved as one body. A threshold shift is the vacuum step of a blank, which is the same stack with a layer of HfO₂, less this stack's. The learned potential is poor for open 4f shells, so it melted Y in place of Gd, and only the DFT relaxation tells the two apart. There Gd is trivalent, with its 4f electrons held in the core, so their levels are left out of the gap. The learned potential is poor for open 4f shells, so it melted Lu in place of Yb, and only the DFT relaxation tells the two apart. There Yb is trivalent, with its 4f electrons held in the core, so their levels are left out of the gap. Our DFT code has no PAW file of Eu, Gd or Yb with 4f in the core, so VASP calculated these cells. The undoped ones are our DFT code's.", "check_against_measurements": "This method missed its check: for six elements, differences between mean shifts were 0.32 V off, where 0.25 was allowed and predicting no change gives 0.44. That supports a large change's direction, and not its size. The other quantities are unchecked. Measured with Gd alone, in other stacks: about −0.35 V from a cap of unknown dose, though +0.11 V without the gate's silicon overlayer (Caraveo-Frescas et al., Applied Physics Letters, 2012). No measured shift was compared for Yb.", "limits": "There is no silicon channel, gate metal or fixed charge, and the layer was put at the interface by hand. The potentials have no explicit long-range electrostatics. PET-MAD's energies favour large dipoles more than r²SCAN's do, so it probably exaggerates differences between layers. The slab's free faces can set its gap. The melt's height is fixed by an assumed volume for each oxide, which the added thickness mostly repeats.", "note": "This is one small glass. Its step scatters from glass to glass by 0.6 to 1.2 V, depending on the layer, so only the mean of many is a prediction. A state's shares are of its weight inside VASP's PAW spheres, and another division would give other shares.", "zero_of_the_shifts": "The blank only adds HfO₂ to HfO₂, which should shift nothing, yet its vacuum step lies 0.26 ± 0.05 V from that of the stack with no layer, for an unknown cause. So the zero of these shifts is unsure by about that much, and those from the blank were mostly more negative than the measured ones.", "threshold_shift_of_all_cells_V": {"mean": -0.424, "standard_error": 0.083, "cells": 128, "mean_from_the_stack_with_no_layer": -0.159}, "r2SCAN": {"vacuum_step_hafnia_less_silica_eV": -1.382, "slab_gap_eV": 4.35, "highest_filled_state_shares": {"O": 0.95, "Si": 0.01, "Hf": 0.0, "Yb": 0.04, "Gd": 0.0}, "lowest_empty_state_shares": {"O": 0.14, "Si": 0.0, "Hf": 0.85, "Yb": 0.0, "Gd": 0.0}, "threshold_shift_V": -0.137, "largest_force_left_eV_per_angstrom": 0.107, "dopants": {"Gd": {"effective_coordination_number": 5.19, "oxygen_bond_angstrom": 2.31, "share_of_its_oxygens_on_Si": 0.59, "share_of_its_oxygens_on_Hf": 0.35}, "Yb": {"effective_coordination_number": 5.45, "oxygen_bond_angstrom": 2.205, "share_of_its_oxygens_on_Si": 0.41, "share_of_its_oxygens_on_Hf": 0.55}}, "Si_O_Si_bridges": 41, "oxygens_on_one_Si": 14, "O_O_bonds": 0}, "structure_from_the_learned_potentials": {"cell_angstrom": [10.5, 10.5, 29.0], "elements": "O Si O Si O O O Si O O Si Si O O Si Si O Si O Si O O O O O O Si O O Si Si O Si O O O O O O O O O Si O Si Si Si Si O O O O O O O O Si Si O O O O Si Si O O Si O O O O Si O O Hf O Hf O O O O O O O Hf Hf O Hf O O O O O O O O O O O Hf O Hf O O O Hf Hf O Hf O Hf O O O O Hf O O O O O Hf Hf Hf O Hf O Hf O O O O O Hf Hf O Hf Hf Hf O Hf O Hf O O O Yb Yb Gd O O Gd Yb O Gd O O O O O O Yb O Gd", "tags": "10011010111001110001011000111001110010000001100101111000100010110011111012112111111111122212211122222221211122212221212122211111222121122221112211111111111111111111", "positions_angstrom": [[7.544, 0.187, 10.21], [8.084, 5.656, 6.473], [2.458, 1.23, 7.67], [1.114, 2.118, 10.877], [4.316, 6.25, 9.807], [4.621, 7.228, 5.378], [2.053, 2.954, 9.821], [8.967, 0.831, 7.058], [4.961, 3.367, 16.399], [6.298, 8.474, 10.599], [4.713, 5.729, 11.283], [7.81, 8.662, 6.675], [7.625, 8.585, 8.308], [8.286, 6.767, 10.481], [2.092, 7.078, 12.208], [6.829, 9.48, 9.441], [8.011, 5.58, 8.102], [2.859, 3.557, 5.64], [8.404, 7.239, 6.146], [7.203, 7.438, 11.462], [5.014, 1.647, 7.116], [2.126, 8.447, 13.142], [9.967, 2.244, 10.951], [6.356, 9.006, 6.043], [0.539, 3.223, 7.838], [4.599, 8.04, 7.842], [5.942, 2.842, 10.911], [9.384, 4.536, 10.14], [6.088, 6.342, 11.929], [5.016, 5.669, 5.792], [3.93, 6.607, 8.268], [9.808, 9.491, 10.776], [1.235, 7.406, 9.11], [3.461, 6.152, 12.268], [9.648, 1.973, 6.109], [4.716, 5.544, 7.37], [1.263, 0.573, 10.396], [10.43, 6.488, 8.826], [6.643, 5.344, 5.708], [5.637, 10.237, 8.632], [2.336, 6.854, 8.026], [2.965, 3.714, 7.252], [6.07, 1.26, 8.263], [7.477, 3.13, 11.353], [5.045, 3.99, 14.898], [10.417, 3.417, 6.319], [4.815, 8.59, 6.312], [7.299, 0.439, 15.482], [9.85, 0.458, 8.352], [8.036, 8.233, 12.625], [6.155, 5.189, 14.946], [1.64, 6.343, 15.554], [1.785, 7.286, 10.636], [3.967, 4.629, 5.045], [7.546, 1.38, 7.616], [0.984, 8.976, 8.917], [5.491, 1.377, 13.42], [3.644, 0.997, 6.527], [3.87, 9.921, 6.097], [9.304, 4.615, 6.088], [5.479, 1.573, 11.826], [1.226, 3.705, 5.337], [9.013, 5.889, 9.348], [9.046, 3.543, 11.345], [8.76, 9.914, 6.27], [3.258, 1.998, 5.281], [0.118, 10.155, 9.574], [5.95, 2.837, 14.08], [5.827, 2.414, 9.382], [9.41, 3.984, 12.851], [10.088, 10.26, 13.57], [2.073, 2.758, 8.204], [6.943, 2.552, 18.356], [3.204, 9.0, 22.133], [6.586, 6.528, 19.808], [8.409, 7.776, 20.248], [1.452, 7.886, 22.418], [1.319, 7.532, 20.261], [5.845, 0.53, 16.215], [8.105, 4.836, 16.909], [3.531, 4.007, 14.408], [9.993, 2.134, 18.071], [5.037, 2.192, 20.195], [6.965, 7.506, 18.017], [5.123, 3.346, 18.395], [3.014, 8.468, 19.64], [3.504, 9.916, 16.272], [10.203, 10.472, 23.521], [8.451, 4.07, 23.947], [4.95, 4.069, 23.955], [4.158, 10.09, 19.022], [8.454, 1.264, 23.896], [1.454, 9.324, 23.945], [4.912, 7.743, 20.261], [5.417, 7.872, 15.959], [5.412, 5.163, 18.976], [10.202, 9.0, 22.132], [8.451, 9.322, 23.947], [4.952, 6.513, 23.897], [3.204, 5.22, 23.523], [10.199, 1.223, 21.936], [3.204, 10.469, 23.524], [1.449, 6.514, 23.89], [8.572, 2.452, 20.287], [1.448, 1.266, 23.894], [10.408, 0.955, 19.695], [10.06, 6.46, 19.792], [8.188, 9.73, 16.122], [6.702, 10.47, 23.523], [3.205, 3.75, 22.132], [8.45, 2.634, 22.421], [6.729, 10.113, 18.528], [6.698, 3.751, 22.134], [3.204, 1.223, 21.941], [4.953, 9.321, 23.95], [8.795, 3.695, 18.554], [6.697, 6.474, 21.941], [4.984, 4.12, 11.241], [6.7, 9.002, 22.131], [1.436, 2.294, 20.283], [10.202, 6.472, 21.937], [8.451, 7.885, 22.421], [6.701, 5.219, 23.525], [3.099, 1.216, 19.818], [8.648, 10.414, 20.072], [8.541, 9.047, 18.496], [9.783, 7.432, 18.067], [2.494, 8.101, 15.881], [1.455, 4.072, 23.947], [3.203, 6.473, 21.94], [4.956, 1.264, 23.9], [10.175, 10.122, 18.084], [8.454, 6.511, 23.891], [7.003, 6.614, 16.153], [5.192, 9.382, 17.29], [10.203, 3.748, 22.132], [4.952, 7.883, 22.422], [1.454, 2.634, 22.42], [10.203, 5.22, 23.52], [1.727, 10.227, 19.822], [7.011, 1.126, 19.856], [8.755, 6.847, 15.246], [4.951, 2.633, 22.424], [6.701, 1.225, 21.939], [0.853, 6.244, 12.864], [6.808, 0.402, 13.83], [3.509, 1.52, 15.978], [8.449, 10.338, 12.063], [1.37, 4.29, 13.863], [1.536, 1.362, 15.246], [1.621, 2.358, 12.395], [10.091, 8.034, 13.87], [10.234, 0.522, 16.153], [10.365, 4.114, 15.368], [8.334, 3.785, 14.78], [4.046, 0.91, 13.913], [3.402, 2.221, 18.095], [8.241, 5.249, 19.816], [3.056, 7.838, 17.791], [0.803, 9.005, 15.622], [8.346, 1.699, 15.507], [10.334, 5.863, 16.604], [10.489, 4.916, 18.568], [1.758, 0.295, 13.357]]}, "structure_after_r2SCAN": {"cell_angstrom": [10.5, 10.5, 29.0], "elements": "O Si O Si O O O Si O O Si Si O O Si Si O Si O Si O O O O O O Si O O Si Si O Si O O O O O O O O O Si O Si Si Si Si O O O O O O O O Si Si O O O O Si Si O O Si O O O O Si O O Hf O Hf O O O O O O O Hf Hf O Hf O O O O O O O O O O O Hf O Hf O O O Hf Hf O Hf O Hf O O O O Hf O O O O O Hf Hf Hf O Hf O Hf O O O O O Hf Hf O Hf Hf Hf O Hf O Hf O O O Yb Yb Gd O O Gd Yb O Gd O O O O O O Yb O Gd", "tags": "10011010111001110001011000111001110010000001100101111000100010110011111012112111111111122212211122222221211122212221212122211111222121122221112211111111111111111111", "positions_angstrom": [[7.542, 0.12, 10.228], [8.084, 5.656, 6.473], [2.458, 1.23, 7.67], [1.096, 2.075, 10.82], [4.284, 6.172, 9.793], [4.621, 7.228, 5.378], [2.06, 2.942, 9.819], [8.967, 0.831, 7.058], [4.741, 2.94, 16.247], [6.236, 8.409, 10.549], [4.644, 5.594, 11.255], [7.81, 8.662, 6.675], [7.625, 8.585, 8.308], [8.261, 6.749, 10.457], [2.018, 6.891, 12.174], [6.804, 9.448, 9.434], [8.011, 5.58, 8.102], [2.859, 3.557, 5.64], [8.404, 7.239, 6.146], [7.105, 7.338, 11.402], [5.014, 1.647, 7.116], [2.1, 8.13, 13.288], [9.955, 2.201, 10.805], [6.356, 9.006, 6.043], [0.539, 3.223, 7.838], [4.599, 8.04, 7.842], [5.901, 2.727, 10.907], [9.27, 4.484, 10.102], [6.013, 6.238, 11.875], [5.016, 5.669, 5.792], [3.93, 6.607, 8.268], [9.835, 9.491, 10.813], [1.239, 7.408, 9.11], [3.369, 5.952, 12.222], [9.648, 1.973, 6.109], [4.716, 5.544, 7.37], [1.281, 0.531, 10.365], [10.43, 6.488, 8.826], [6.643, 5.344, 5.708], [5.637, 10.237, 8.632], [2.336, 6.854, 8.026], [2.965, 3.714, 7.252], [6.07, 1.26, 8.263], [7.433, 2.968, 11.432], [4.833, 3.621, 14.773], [10.417, 3.417, 6.319], [4.815, 8.59, 6.312], [7.044, 0.027, 15.307], [9.85, 0.458, 8.352], [7.91, 8.089, 12.6], [5.947, 4.806, 14.819], [1.319, 5.998, 15.32], [1.813, 7.326, 10.635], [3.967, 4.629, 5.045], [7.546, 1.38, 7.616], [0.984, 8.976, 8.917], [5.283, 1.064, 13.23], [3.644, 0.997, 6.527], [3.87, 9.921, 6.097], [9.304, 4.615, 6.088], [5.348, 1.391, 11.658], [1.226, 3.705, 5.337], [9.01, 5.873, 9.339], [8.995, 3.439, 11.275], [8.76, 9.914, 6.27], [3.258, 1.998, 5.281], [0.1, 10.14, 9.568], [5.737, 2.484, 13.947], [5.87, 2.437, 9.348], [9.399, 3.852, 12.772], [9.927, 10.014, 13.579], [2.073, 2.758, 8.204], [6.723, 2.04, 18.158], [2.989, 8.395, 21.887], [6.372, 5.972, 19.59], [8.194, 7.222, 20.045], [1.236, 7.281, 22.172], [1.128, 6.961, 20.01], [5.591, 0.114, 16.043], [7.917, 4.363, 16.73], [3.335, 3.718, 14.282], [9.779, 1.622, 17.851], [4.824, 1.628, 19.982], [6.779, 6.958, 17.842], [4.908, 2.814, 18.222], [2.814, 7.914, 19.387], [3.276, 9.502, 16.028], [9.987, 9.868, 23.275], [8.236, 3.466, 23.701], [4.735, 3.465, 23.709], [3.96, 9.553, 18.863], [8.238, 0.66, 23.65], [1.239, 8.72, 23.699], [4.694, 7.174, 20.034], [5.338, 7.511, 15.726], [5.186, 4.616, 18.807], [9.986, 8.396, 21.886], [8.235, 8.718, 23.701], [4.736, 5.908, 23.652], [2.988, 4.615, 23.277], [9.984, 0.618, 21.691], [2.989, 9.865, 23.278], [1.234, 5.91, 23.644], [8.364, 1.88, 20.051], [1.233, 0.661, 23.648], [10.171, 0.41, 19.461], [9.841, 5.917, 19.586], [7.951, 9.289, 15.849], [6.487, 9.866, 23.278], [2.989, 3.146, 21.886], [8.235, 2.03, 22.175], [6.505, 9.588, 18.286], [6.483, 3.147, 21.888], [2.988, 0.619, 21.695], [4.737, 8.717, 23.705], [8.574, 3.174, 18.338], [6.481, 5.869, 21.696], [4.946, 3.997, 11.244], [6.484, 8.397, 21.885], [1.211, 1.713, 20.058], [9.986, 5.868, 21.691], [8.235, 7.281, 22.175], [6.485, 4.615, 23.279], [2.874, 0.651, 19.594], [8.409, 9.864, 19.864], [8.312, 8.521, 18.315], [9.557, 6.921, 17.887], [2.224, 7.772, 15.596], [1.239, 3.468, 23.701], [2.988, 5.869, 21.694], [4.74, 0.66, 23.654], [9.897, 9.621, 17.863], [8.238, 5.907, 23.645], [6.827, 6.206, 15.968], [4.922, 8.917, 17.071], [9.988, 3.144, 21.886], [4.737, 7.279, 22.176], [1.238, 2.03, 22.174], [9.988, 4.616, 23.274], [1.502, 9.669, 19.545], [6.787, 0.582, 19.62], [8.584, 6.342, 15.062], [4.736, 2.029, 22.178], [6.485, 0.621, 21.694], [0.703, 6.07, 12.645], [6.559, 0.057, 13.645], [3.303, 1.11, 15.792], [8.352, 10.161, 12.094], [1.17, 4.094, 13.761], [1.35, 0.932, 15.082], [1.534, 2.233, 12.354], [9.872, 7.675, 13.818], [10.006, 0.133, 15.949], [10.178, 3.632, 15.27], [8.126, 3.416, 14.602], [3.834, 0.587, 13.687], [3.204, 1.685, 17.901], [8.027, 4.702, 19.592], [2.983, 7.424, 17.499], [0.52, 8.613, 15.567], [8.092, 1.294, 15.325], [10.114, 5.38, 16.463], [10.28, 4.383, 18.387], [1.572, 0.044, 13.114]]}, "run_times": ["melt and quench of 2 cells with the learned potential PET-MAD, 64 runs (164 atoms): 2,868 to 4,470 s each on 4 vCPUs (AMD EPYC, Intel Xeon).", "r²SCAN relaxation in VASP, 128 runs (164 atoms): 917 to 5,126 s each on 16 vCPUs (AMD EPYC, Intel Xeon).", "HSE06 single point in VASP, 4 runs (164 atoms): 1,371 to 2,022 s each on 16 vCPUs (AMD EPYC, Intel Xeon)."]}